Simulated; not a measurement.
{"formula": "InNbO4", "space_group": "C2/m", "property": "surface energy and band edges", "of": {"face": "(0 0 1)", "termination": "O, with O at 0.11 Å and InO at 0.45 Å beneath it as cut"}, "method": {"name": "r²SCAN on a slab, with HSE06 for the band edges that are marked so", "program": "dft", "known_error": "In our tests on ten faces, ionisation energies were on average 0.4 eV off in HSE06 and 0.8 in r²SCAN, and up to 1.1 and 1.7 too low (MgO), and seven faces' affinities 0.3 and 0.4 eV off on average, and up to 0.9 and 1.2; the surface energy is untested."}, "notes": ["The cut breaks 7.8 In–O (2.32 Å) and 7.8 Nb–O (2.32 Å) bonds per nm², for the two new faces together.", "The slab is bare and stoichiometric. A learned potential (PET-OMat) chose its cut and starting positions, from which r²SCAN relaxed it, with its middle held. A reconstruction may have been missed.", "The remaining notes are on the crystal's structure and ground state.", "In a wide-gap oxide of Ti, V, Nb, Ta, Mo or W, the gap in r²SCAN is typically 0 to 15% below the measured edge of absorption, by our tests."], "caution": "The crystal's structure or ground state is in some doubt; see the notes after the results.", "values": {"surface_energy_J_per_m2": 0.66, "ionisation_energy_eV": 6.93, "electron_affinity_eV": 2.94, "ionisation_energy_hse06_eV": 7.62, "electron_affinity_hse06_eV": 2.57, "gap_at_face_eV": 3.99, "tensile_surface_stress_averaged_over_directions_N_per_m": 3.3, "outer_atoms_move_out_from_slab_middle_A": {"O": 0.0}}, "structure": {"cell": {"a": 13.252, "b": 3.89, "c": 6.967, "beta": 107.35}, "sites": [["In", "4i", 0.1942, 0, 0.2986], ["Nb", "4i", 0.0985, 0, 0.7177], ["O", "4i", 0.0502, 0, 0.3695], ["O", "4i", 0.1312, 0, 0.9877], ["O", "4i", 0.2468, 0, 0.6472], ["O", "4i", 0.3731, 0, 0.3051]], "relaxed_in": "r²SCAN", "starting_structure": "a calculated one from the Open Quantum Materials Database", "slab": {"atoms": 36, "thickness_A": 19.9, "surface_cell": {"a": 3.89, "b": 6.91, "gamma": 106.4}}}, "ground_state": {"method": "r²SCAN", "program": "dft", "energy_above_hull_meV_per_atom": 45, "magnetic_order": "none"}, "notes_on_the_results": {"notes": ["The remaining notes are on the crystal's structure and ground state.", "The crystal lies 45 meV per atom above another structure of this formula, a measured one (COD 1524100) in space group P2/c."]}, "run_times": {"this_property": ["The learned potential PET-OMat, first guess at the structure, which DFT may not use (12 atoms): 8 s on 4 vCPUs (AMD EPYC).", "The learned potential PET-OMat, screening and relaxations of candidate slabs, 3 runs (at most 128 atoms): from 44 s (1 face) to 5.4 min (15 faces) on 16 vCPUs, summing to 7.4 min.", "r²SCAN relaxation in a fixed cell, 6 runs (cell with vacuum): from 16 s (36 atoms, 9 k-points, 6 steps) to 76 s (108 atoms, 6 k-points, 8 steps) on 16 vCPUs, summing to 3.9 min.", "r²SCAN single point, 7 runs: from 15 s (12 atoms, 63 k-points) to 56 s (72 atoms, 2 k-points, cell with vacuum) on 4 vCPUs (Intel Xeon), summing to 4.1 min.", "r²SCAN single point, 5 runs (cell with vacuum): from 15 s (36 atoms, 18 k-points) to 47 s (60 atoms, 9 k-points) on 16 vCPUs (Intel Xeon), summing to 2.1 min.", "r²SCAN single point with band energies, 3 runs (cell with vacuum): from 46 s (60 atoms, 9 k-points, bands at 20 k-points) to 96 s (108 atoms, 6 k-points, bands at 17 k-points) on 16 vCPUs (Intel Xeon), summing to 3.4 min.", "r²SCAN single point with band energies, 2 runs (12 atoms, bands at 1 k-point): 11 s (36 k-points) and 13 s (48 k-points) on 4 vCPUs (Intel Xeon).", "HSE06 single point with band energies (12 atoms, 36 k-points, bands at 5 k-points): 13 s on 16 vCPUs (AMD EPYC).", "HSE06 single point, 3 runs (cell with vacuum): from 43 s (24 atoms, 8 k-points) to 75 s (72 atoms, 2 k-points) on 16 vCPUs, summing to 3.0 min.", "Together these used 5.6 vCPU-hours.", "These runs were for 3 cuts of its faces together."]}}